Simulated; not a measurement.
{"formula": "Zn12In", "space_group": "I4/mmm", "property": "electric field gradients and quadrupole couplings", "method": {"name": "r²SCAN", "program": "dft", "known_error": "In our tests on 74 crystals, 83 quadrupole couplings of various elements lay typically 10% from the measured ones, and within 25% four times in five, though small ones can be far off."}, "notes": ["The gradients are for atoms at rest. Vzz is the tensor's principal value of largest size. A coupling is the size of eQVzz/h, for the isotope's tabulated quadrupole moment Q (Stone, IAEA, INDC(NDS)-0833, 2021). A site's number counts its element's sites in the structure's order.", "Spin–orbit coupling is left out, which can move the gradients at and beside In. In our tests it moved some heavy elements' by next to nothing, and Bi's in Bi₂Se₃ by over half."], "caution": "Some of these results are doubtful; see the notes after them.", "structure": {"cell": {"a": 8.68, "c": 5.404}, "sites": [["Zn", "8f", 0.25, 0.25, 0.25], ["Zn", "8i", 0.3483, 0, 0], ["Zn", "8j", 0.2721, 0.5, 0], ["In", "2a", 0, 0, 0]], "relaxed_in": "r²SCAN", "starting_structure": "a calculated one from the Alexandria database"}, "values": {"sites": {"Zn1": {"Vzz_1e21_V_per_m2": 3.09, "asymmetry": 0.2, "isotope": "67Zn", "quadrupole_coupling_size_MHz": 9.13, "highest_NQR_line_MHz": 2.72}, "Zn2": {"Vzz_1e21_V_per_m2": 1.8, "asymmetry": 0.87, "isotope": "67Zn", "quadrupole_coupling_size_MHz": 5.32, "highest_NQR_line_MHz": 1.44}, "Zn3": {"Vzz_1e21_V_per_m2": -2.38, "asymmetry": 0.26, "isotope": "67Zn", "quadrupole_coupling_size_MHz": 7.02, "highest_NQR_line_MHz": 2.08}, "In": {"Vzz_1e21_V_per_m2": 5.33, "asymmetry": 0.0, "Vzz_axis": "along c", "isotope": "115In", "quadrupole_coupling_size_MHz": 99.5, "highest_NQR_line_MHz": 16.6}}}, "ground_state": {"method": "r²SCAN", "program": "dft", "energy_above_hull_meV_per_atom": 70, "magnetic_order": "none"}, "notes_on_the_results": {"notes": ["By Löwdin's projections, In's p orbital along the axis of Vzz holds 0.94 electrons, and the two across it 1.02 each on average. These counts move charge from anions to cations, so they compare only between sites with like neighbours, and to about 0.03 electron. In our tests an imbalance of under 0.2 electron followed the gradient poorly.", "At Zn1, Zn2 and Zn3, a coarser mesh of k-points may change the gradient by up to a quarter, or by 0.04 × 10²¹ V/m² where it is small.", "Where the asymmetry is near 1, Vzz's sign and axis say little."]}, "run_times": {"this_property": ["r²SCAN single point with electric field gradients (13 atoms, 1,215 k-points): 15 s on 16 vCPUs (AMD EPYC).", "r²SCAN single point with electric field gradients (13 atoms, 500 k-points): 21 s on 4 vCPUs (AMD EPYC).", "r²SCAN single point (13 atoms, 500 k-points): 39 s on 4 vCPUs (AMD EPYC).", "Together these used 8.0 vCPU-minutes."]}}